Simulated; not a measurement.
{"formula": "Zr4Rh3Ir", "space_group": "I4/mmm", "property": "Mössbauer parameters", "of": {"nucleus": "193Ir"}, "method": {"name": "r²SCAN", "program": "dft", "known_error": "These runs use's own PAW data, which differ from the ground state's."}, "notes": ["Spin–orbit coupling is left out, which can move the gradients at and beside Ir. In our tests it moved some heavy elements' by next to nothing, and Bi's in Bi₂Se₃ by over half."], "structure": {"cell": {"a": 4.614, "c": 13.333}, "sites": [["Zr", "8g", 0, 0.5, 0.1247], ["Rh", "2a", 0, 0, 0], ["Rh", "4e", 0, 0, 0.2415], ["Ir", "2b", 0, 0, 0.5]], "relaxed_in": "r²SCAN", "starting_structure": "a calculated one from the Alexandria database"}, "values": {"sites": {"Ir": {"isomer_shift_mm_per_s": 2.16, "quadrupole_splitting_mm_per_s": 0.25, "Vzz_1e21_V_per_m2": 1.62, "asymmetry": 0, "Vzz_axis": "along c"}}}, "ground_state": {"method": "r²SCAN", "program": "dft", "energy_above_hull_meV_per_atom": 84, "magnetic_order": "none"}, "notes_on_the_results": {"notes": ["The parameters are for atoms at rest. Velocities are for the γ ray of 73 keV. The splitting has the sign of eQVzz, for the ground level's tabulated quadrupole moment Q of +751 mb (Stone, IAEA, INDC(NDS)-0833, 2021).", "At Ir, a coarser mesh of k-points changes the quadrupole splitting by 0.02 mm/s.", "By Löwdin's projections in the DFT code, Ir's d orbitals hold 8.02 electrons, and dxy + dx²−y² − (dxz + dyz)/2 − dz² is −0.04, with z along the axis of Vzz. These counts move charge from anions to cations, so they compare only between sites with like neighbours, and to about 0.03 electron. A positive imbalance makes Vzz more positive, but uneven p orbitals, which aren't counted, often outweigh it.", "The isomer shift is against Ir metal, from the density at the nucleus by a straight line that is fitted to the measured shifts of 7 sites. So few sites make the known error itself unsure, and five of them are complex ions, which we calculated in salts of our own choice."]}, "run_times": {"this_property": ["r²SCAN single point with electric field gradients (8 atoms, 3,087 k-points): 42 s on 4 vCPUs (Intel Xeon).", "r²SCAN single point with electric field gradients on a coarser k-mesh as a check (8 atoms, 1,600 k-points): 93 s on 4 vCPUs (Intel Xeon).", "r²SCAN single point (8 atoms, 800 k-points): 13 s on 4 vCPUs (AMD EPYC).", "Together these used 9.9 vCPU-minutes."]}}